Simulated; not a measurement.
{"formula": "CH3CeO7S", "space_group": "P4_3", "property": "band gap", "method": {"name": "HSE06, without phonons or spin–orbit coupling", "program": "dft", "known_error": "We have no test on such magnets, and in our tests on 44 magnetic insulators of 3d metals HSE06 missed the measured gap by 0.7 eV on average."}, "notes": ["The remaining notes are on the crystal's structure and ground state.", "r²SCAN+U can choose the wrong magnetic order, or give one to a crystal that really has none."], "caution": "The crystal's structure or ground state is in some doubt; see the notes after the results.", "values": {"band_gap_eV": 4.66, "gap_type": "direct", "valence_top_at": "Γ", "conduction_bottom_at": "Γ", "least_direct_gap_eV": 4.66, "sizes_of_the_largest_moments_within_atomic_spheres_μB": {"Ce": 0.95}}, "structure": {"cell": {"a": 6.983, "c": 11.774}, "sites": [["Ce", "4a", 0.11, 0.3594, 0], ["H", "4a", 0.0098, 0.8434, 0.9582], ["H", "4a", 0.1743, 0.5952, 0.7734], ["H", "4a", 0.3745, 0.5373, 0.8188], ["C", "4a", 0.0961, 0.8496, 0.0359], ["S", "4a", 0.2502, 0.3865, 0.3087], ["O", "4a", 0.0117, 0.8538, 0.3239], ["O", "4a", 0.1298, 0.3396, 0.2096], ["O", "4a", 0.1309, 0.4626, 0.4009], ["O", "4a", 0.1403, 0.6968, 0.0856], ["O", "4a", 0.2113, 0.6541, 0.5993], ["O", "4a", 0.2426, 0.5621, 0.8424], ["O", "4a", 0.3943, 0.5345, 0.2767]], "relaxed_in": "r²SCAN+U (U = 1 eV on Ce)", "starting_structure": "a measured one from the Crystallography Open Database"}, "ground_state": {"method": "r²SCAN+U", "program": "dft", "energy_above_hull_meV_per_atom": 42, "band_gap_eV": 2.03, "magnetic_order": "ferromagnetic", "kind_of_order_is_decided_in_this_method": false}, "notes_on_the_results": {"notes": ["Both edges belong to the majority spin.", "The valence bands are as high at X, to within 0.01 eV.", "The remaining notes are on the crystal's structure and ground state.", "The magnetic order is undecided, since the lowest states are too close to rank with confidence."]}, "run_times": {"this_property": ["HSE06 single point with band energies (52 atoms, 18 k-points, bands at 4 k-points, spin-polarised): 19 min on 32 vCPUs (AMD EPYC)."]}}